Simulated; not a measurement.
{"formula": "La3GeBi", "space_group": "Cmcm", "property": "relaxed structure and formation energy", "method": {"name": "r²SCAN+rVV10", "program": "dft"}, "notes": ["The values with spin–orbit coupling rest on a further run, with no atom moved and the spins started along c. All the others leave it out.", "The hull is built from a list of measured and predicted phases of these elements, in the same method. Most of those were relaxed by a learned potential and then loosely by DFT, which in a few left the potential's cell as it was.", "Without spin–orbit coupling, which lowers free atoms of Tl, Pb, Bi and Po, the cohesive energy is too high.", "The states at the Fermi level are averaged over about 0.1 eV.", "A label such as La1 counts that element's sites, in the structure's order.", "The formation energy is relative to double hcp La, diamond Ge and rhombohedral Bi.", "Our list of phases has no other structure of this formula, so none was compared.", "r²SCAN+rVV10 can give a metal moments that are too large, or that the real one lacks, and can choose the wrong order."], "caution": "Some of these results are doubtful; see the notes after them.", "structure": {"cell": {"a": 4.579, "b": 12.455, "c": 11.57}, "sites": [["La", "4c", 0, 0.0554, 0.25], ["La", "8f", 0, 0.3512, 0.0544], ["Ge", "4a", 0, 0, 0], ["Bi", "4c", 0, 0.7554, 0.25]], "relaxed_in": "r²SCAN+rVV10", "before_relaxation": {"source": "a calculated one from the Alexandria database", "space_group": "Cmcm", "cell": {"a": 4.616, "b": 12.49, "c": 11.614}, "sites": [["La", "4c", 0, 0.0568, 0.25], ["La", "8f", 0, 0.3517, 0.054], ["Ge", "4a", 0, 0, 0], ["Bi", "4c", 0, 0.7573, 0.25]]}}, "values": {"formation_energy_eV_per_atom": -0.948, "energy_above_hull_meV_per_atom": 66, "cohesive_energy_eV_per_atom": 4.81, "band_gap_eV": 0.0, "states_at_fermi_level_per_eV_per_atom": 0.66, "unenhanced_sommerfeld_coefficient_mJ_per_K2_per_mol_of_atoms": 1.56, "density_g_per_cm3": 7.03, "volume_Å3_per_atom": 32.99, "magnetic_order": "ferromagnetic", "kind_of_order_is_decided_in_this_method": false, "net_moment_μB_per_formula_unit": 1.02, "formation_energy_with_spin_orbit_eV_per_atom": -0.94, "band_gap_with_spin_orbit_eV": 0.0, "states_at_fermi_level_with_spin_orbit_per_eV_per_atom": 0.66, "dimensions_of_bonding": 3, "is_polar": false, "nearest_neighbours_Å": {"La–Ge": 2.97, "La–Bi": 3.38}, "neighbours": {"La1": "2 Ge at 2.97 Å (153° apart) and 3 Bi (2 at 3.38 and 1 at 3.74 Å)", "La2": "2 Ge at 3.01 Å (99° apart), 3 Bi (2 at 3.43 and 1 at 3.76 Å) and 3 La (2 at 3.63 and 1 at 3.91 Å)", "Ge": "6 La (2 at 2.97 and 4 at 3.01 Å) [octahedron, angles 81 to 99°]", "Bi": "9 La at 3.38 to 3.76 Å"}, "lowest_mixture_of_other_formulas": [{"formula": "La5GeBi2", "space_group": "Pnma", "share_of_atoms": 0.64, "formation_energy_eV_per_atom": -0.994, "structure_is_by_analogy": true}, {"formula": "La4Ge3", "space_group": "I-43d", "share_of_atoms": 0.28, "formation_energy_eV_per_atom": -0.979, "structure_is_by_analogy": true}, {"formula": "LaBi", "space_group": "Fm-3m", "share_of_atoms": 0.08, "formation_energy_eV_per_atom": -1.305, "structure_is_from": "the Materials Project"}], "energy_above_that_mixture_meV_per_atom": 66}, "notes_on_the_results": {"notes": ["DFT reaches this structure both by itself and after a learned potential has taken the relaxation's first steps. No distortion of lower symmetry was looked for, except any that an order of spins or orbitals brings, so the crystal may be unstable against one.", "The magnetic order is undecided, since a rougher run with opposed spins, which are slight within the atomic spheres, ended near or below parallel spins and wasn't followed up."], "on_the_method": {"known_error": "On compounds with a large volume per atom in our tests, it missed measured formation enthalpies by 0.06 eV per atom and volumes by 1.7% on average. Its competing phases and elements may have used any of our builds. Put on one zero, their energies agreed within 0.13 meV per atom in nine of ten, but about one magnetic run in fifty ended in another state."}}, "run_times": {"relaxation_and_ground_state": ["The learned potential PET-MAD, first guess at the structure, which DFT may not use (10 atoms): 15 s on 4 vCPUs (Intel Xeon).", "r²SCAN+rVV10 single point, 3 runs (10 atoms): from 16 s (24 k-points, spin-polarised) to 24 s (30 k-points, spin-polarised) on 4 vCPUs (AMD EPYC), summing to 60 s.", "r²SCAN+rVV10 single point, 10 runs: from 12 s (10 atoms, 288 k-points) to 48 s (20 atoms, 96 k-points, spin-polarised, light settings) on 16 vCPUs (AMD EPYC), summing to 4.1 min.", "r²SCAN+rVV10 relaxation, 4 runs (10 atoms): from 15 s (108 k-points, 6 steps) to 85 s (108 k-points, spin-polarised, 8 steps) on 16 vCPUs (AMD EPYC), summing to 2.2 min.", "r²SCAN+rVV10 single point with band energies (10 atoms, 288 k-points, bands at 124 k-points, spin-polarised): 55 s on 16 vCPUs (AMD EPYC).", "r²SCAN+rVV10 single point with density of states (10 atoms, 96 k-points, 768-point k-mesh for the density of states, spin-polarised): 28 s on 16 vCPUs (AMD EPYC).", "r²SCAN+rVV10+SOC single point with density of states (10 atoms, 96 k-points, 768-point k-mesh for the density of states): 3.2 min on 16 vCPUs (AMD EPYC).", "Together these used 3.0 vCPU-hours."]}}